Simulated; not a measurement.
{"formula": "Ca4Pt2Ag", "space_group": "R-3m", "property": "electric field gradients and quadrupole couplings", "method": {"name": "r²SCAN", "program": "dft", "known_error": "In our tests on 74 crystals, 83 quadrupole couplings of various elements lay typically 10% from the measured ones, and within 25% four times in five, though small ones can be far off."}, "notes": ["Spin–orbit coupling is left out, which can move the gradients at and beside Pt. In our tests it moved some heavy elements' by next to nothing, and Bi's in Bi₂Se₃ by over half."], "caution": "Some of these results are doubtful; see the notes after them.", "structure": {"cell": {"a": 4.98, "c": 24.184}, "sites": [["Ca", "6c", 0, 0, 0.128], ["Ca", "6c", 0, 0, 0.379], ["Pt", "6c", 0, 0, 0.2522], ["Ag", "3a", 0, 0, 0]], "relaxed_in": "r²SCAN", "starting_structure": "a calculated one from the Alexandria database"}, "values": {"sites": null}, "ground_state": {"method": "r²SCAN", "program": "dft", "energy_above_hull_meV_per_atom": 21, "magnetic_order": "none"}, "notes_on_the_results": {"notes": ["The gradients are for atoms at rest. Vzz is the tensor's principal value of largest size, in 10²¹ V/m², and η its asymmetry. A site's number counts its element's sites in the structure's order. None is given as a value, since a gradient at Pt didn't settle.", "The gradient at Pt didn't settle, since its Vzz of about −0.68 changes by 0.17 on a coarser mesh of k-points.", "Vzz at other sites: Ca1 −1.60, Ca2 +1.37, Ag +0.13.", "At another element's site that isn't called unsure, a coarser mesh of k-points may change the gradient by up to a quarter, or by 0.04 × 10²¹ V/m² where it is small."]}, "run_times": {"this_property": ["r²SCAN single point with electric field gradients, 2 runs (7 atoms, 800 eV cutoff): 17 s (1,323 k-points) and 36 s (2,704 k-points) on 16 vCPUs (AMD EPYC)."]}}